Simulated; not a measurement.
{"formula": "KPdPSe4", "space_group": "I4/mcm", "property": "Bader charges", "method": {"name": "r²SCAN+rVV10, with Bader's analysis of the density", "program": "our DFT code", "known_error": "In our tests on over 100 crystals, our DFT code's and VASP's mean charges of an element differed by 0.01 e in the median, and by about 0.3 e at most, in perchlorates, where our DFT code's match a calculation with all the electrons."}, "notes": ["A Bader charge is not an oxidation state: in a salt it's usually smaller, and in an alloy it also counts how the atoms share the space.", "Our own script averages the atoms' charges, and gives any maximum of the density on a bond between two like atoms of a non-metal or metalloid to those atoms.", "The remaining notes are on the crystal's structure and ground state.", "The gap in r²SCAN+rVV10 is typically 20 to 30% too narrow, by our tests."], "values": {"mean_charges_e": {"K": 0.82, "Pd": 0.2, "P": 0.51, "Se": -0.38}, "mean_basin_volumes_Å3": {"K": 21.1, "Pd": 24.3, "P": 15.0, "Se": 34.1}}, "structure": {"cell": {"a": 7.98, "c": 13.024}, "sites": [["K", "4a", 0, 0, 0.25], ["Pd", "4d", 0, 0.5, 0], ["P", "4b", 0, 0.5, 0.25], ["Se", "16l", 0.1477, 0.6477, 0.1376]], "relaxed_in": "r²SCAN+rVV10", "starting_structure": "a calculated one from the Open Quantum Materials Database"}, "ground_state": {"method": "r²SCAN+rVV10", "program": "our DFT code", "energy_above_hull_meV_per_atom": 14, "magnetic_order": "none"}, "notes_on_the_results": {"notes": ["The basins leave out 5% of the cell, where the density is under 0.001 electrons per bohr³."]}, "run_times": {"this_property": ["Our DFT code, r²SCAN+rVV10 single point with Bader charges (14 atoms, 5×5×5 k-mesh): 51 s on 4 vCPUs (Intel Xeon)."]}}